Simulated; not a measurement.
{"material": "amorphous Ta₄₄Si₃₁Hf₂₅ oxide", "nominal_atomic_percent": {"Hf": 7.76, "O": 68.94, "Si": 9.63, "Ta": 13.66}, "how_its_cells_were_made": "The learned potential PET-MAD-S 1.6 cooled 6 melts of about 102 atoms (starting temperature 4200 to 4500 K) at 92 to 99 K/ps, with its pressure corrected to DFT's, to 45% of their starting temperature, and then to 300 K in a few ps. VASP, in r²SCAN+rVV10 without spin, then relaxed each glass's atoms and volume at 0 K. Springs kept the hot anions from pairing. So fast a quench leaves more disorder than a real glass has, and the composition may really crystallise or unmix.", "cell": "Number 5 of 6. One cell's values scatter about the glass's.", "atoms_in_the_cell": {"Hf": 8, "O": 71, "Si": 10, "Ta": 14}, "structure": {"method": "A learned potential's quench, last relaxed in r²SCAN+rVV10 by our DFT code.", "cubic_cell_side_angstrom": 11.233, "positions_angstrom": {"Hf": [[7.17, 7.97, 0.92], [11.04, 4.25, 8.57], [2.98, 5.71, 9.1], [11.16, 3.44, 5.18], [5.04, 9.05, 9.55], [10.92, 2.67, 0.75], [3.77, 6.79, 1.09], [1.27, 10.73, 1.65]], "O": [[7.71, 1.35, 3.36], [7.42, 3.51, 2.06], [7.91, 9.58, 11.05], [8.45, 8.77, 2.36], [3.93, 9.68, 7.68], [8.87, 6.75, 6.77], [0.9, 1.2, 0.79], [6.1, 7.97, 2.78], [6.6, 7.8, 5.69], [3.16, 5.25, 6.93], [3.53, 2.57, 7.49], [1.36, 4.92, 4.37], [1.18, 9.41, 3.47], [9.49, 5.3, 2.34], [2.07, 9.57, 0.34], [0.48, 4.9, 6.78], [2.66, 0.38, 2.76], [9.22, 8.83, 8.5], [10.08, 10.15, 4.2], [9.61, 5.48, 9.05], [5.62, 2.33, 5.74], [11.18, 8.24, 10.57], [10.65, 2.62, 9.89], [1.58, 2.51, 5.78], [10.66, 9.81, 1.45], [8.48, 1.34, 8.35], [7.13, 6.04, 1.37], [2.31, 8.34, 6.22], [0.01, 7.16, 2.63], [1.65, 6.96, 7.99], [3.92, 7.57, 8.63], [2.37, 7.13, 10.74], [10.29, 10.98, 9.83], [3.97, 1.68, 0.81], [2.9, 0.36, 6.33], [1.21, 1.33, 8.2], [4.61, 5.59, 2.45], [4.79, 4.76, 8.57], [4.44, 4.45, 4.98], [5.75, 1.15, 8.94], [1.6, 4.41, 9.35], [2.9, 6.75, 4.51], [3.49, 8.32, 2.45], [1.9, 9.21, 9.05], [8.35, 9.7, 6.03], [6.59, 8.74, 8.47], [10.3, 1.67, 4.73], [0.24, 4.64, 0.59], [6.95, 5.57, 9.75], [4.38, 5.46, 10.8], [6.55, 3.47, 7.59], [7.85, 1.07, 5.83], [5.78, 3.21, 10.55], [6.81, 1.14, 0.86], [6.61, 10.33, 4.09], [4.89, 10.73, 10.6], [10.42, 2.79, 7.27], [9.78, 4.95, 4.99], [9.29, 1.77, 1.28], [10.51, 11.19, 7.0], [5.29, 7.99, 0.04], [5.64, 0.01, 6.41], [4.97, 1.35, 3.25], [4.06, 9.81, 4.93], [8.67, 7.22, 10.82], [11.23, 7.14, 5.5], [2.19, 5.72, 2.01], [3.07, 3.09, 2.85], [9.02, 7.52, 4.3], [0.03, 3.37, 2.84], [8.75, 4.49, 0.04]], "Si": [[8.18, 4.85, 1.55], [1.52, 8.52, 10.48], [9.72, 6.49, 5.4], [8.53, 5.71, 10.2], [7.83, 1.96, 1.87], [2.68, 8.4, 7.85], [2.22, 1.68, 6.97], [4.15, 10.6, 6.37], [5.61, 4.7, 9.99], [3.6, 1.62, 2.41]], "Ta": [[1.65, 6.29, 6.09], [5.41, 1.3, 10.89], [6.82, 1.63, 7.5], [7.88, 8.33, 7.14], [9.58, 9.26, 10.24], [10.5, 1.21, 8.53], [3.29, 4.85, 3.51], [6.27, 0.91, 4.52], [10.32, 8.74, 2.95], [0.22, 5.22, 2.33], [4.68, 3.83, 6.77], [9.54, 0.18, 5.47], [7.21, 8.55, 4.07], [2.79, 8.66, 4.11]]}}, "density": {"method": "The volume that VASP's r²SCAN+rVV10 gave after the learned potential's quench.", "known_error": "It was 4% from the measured density (root mean square) in 45 oxide glasses and dense films.", "g_per_cm3": 6.3}, "thermal_conductivity": {"method": "Calculated by the harmonic theory of Allen and Feldman, in r²SCAN+rVV10 without spin, by our plane-wave PAW DFT code. That relaxed the cell's atoms again at its volume, to 0.003 eV/Å, and found its force constants by perturbation theory, at 500 eV and Γ. They were interpolated to 4×4×4 wavevectors, with the long-ranged forces of the Born charges. A mode's diffusivity sums its couplings to the others by the heat flux, and we gave that sum's delta function a Gaussian's standard deviation of 1.2 meV, which is four spacings of the lower half of the modes. The modes have Bose–Einstein statistics, and the structure is frozen at every temperature. Anharmonicity, the long free paths of sound waves, any electrons' heat and a film's interfaces are left out.", "known_error": "It usually reads low, and it failed its check on films. For about 55 bulk oxide glasses at room temperature, it gave a median 0.8 of the measured value, and 0.65 to 1.1 for eight in ten. About a quarter of those were measured as diffusivities, which we multiplied by our own heat capacities. For 19 oxide and nitride films the median was 0.8 too, but that range was 0.5 to 1.6, and it predicted the changes between one laboratory's films no better than assuming none. In–Zn and In–Ga–Zn oxides read 0.45 to 0.75, and no oxide of Hf or Zr could be checked. Other temperatures are nearly unchecked, and the cold values can be much lower still, as Si₃N₄'s was at 100 K.", "at_300_k_w_per_m_k": 0.65, "along_x_y_and_z_at_300_k_w_per_m_k": [0.622, 0.668, 0.662], "by_temperature_w_per_m_k": {"100 K": 0.349, "150 K": 0.462, "200 K": 0.543, "250 K": 0.604, "300 K": 0.65, "400 K": 0.714, "500 K": 0.753, "600 K": 0.778}}, "dielectric_response": {"method": "Perturbation theory in r²SCAN+rVV10 by our DFT code, on a shifted 2×2×2 mesh, with the ions' part from the harmonic modes at Γ. One soft mode can dominate that part in a cell.", "known_error": "These weren't themselves checked against measurements. In 356 oxide cells both constants were a median 2% above those of a method in VASP, whose static constant erred by about 25% against measured oxides. That one was 1.6 to 1.8 times too high for five of nine films with much La or Zr, and only 0.4 to 0.6 of the four highest measured constants, those of Nb₂O₅, SrTa₂O₆, LaLuO₃ and a bismuth borate.", "electronic_dielectric_constant": 3.56, "static_dielectric_constant": 12.5, "mean_born_charges_e": {"Hf": 4.96, "O": -2.21, "Si": 3.75, "Ta": 5.68}}, "run_times": ["r²SCAN+rVV10 relaxation, perturbation theory with a field and Allen–Feldman sums in our DFT code (103 atoms): 704 s on 16 vCPUs (AMD EPYC)."]}